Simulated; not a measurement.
{"formula": "Cs2Rb4Au2O", "space_group": "I4/mmm", "property": "optical response and colour of a metal", "method": {"name": "r²SCAN", "program": "dft", "known_error": "In our tests on 21 metals, its reflectance near 633 nm missed the measured one by 4 percentage points in the median, but by 19 to 28 in copper, TiN and AuAl₂, and in an earlier test by 38 in VN."}, "notes": ["The spectrum is that of independent particles, without local fields or spin–orbit coupling. The free electrons' damping isn't calculated, but taken as 0.1 eV. The transitions between bands are smeared by 0.1 eV, and their lifetimes, which would smooth peaks and dips, are left out.", "A reflectance is a flat surface's at normal incidence, and the colour is that of its mirror reflection in daylight. They and ε are means over polarisations. The film is free-standing and has that mean ε, and the sunlight is AM1.5G. The sphere is far smaller than the wavelength, and a value for a range is a mean over photon energy. The dip is the lowest clear local minimum from 390 to 750 nm, and its place is only rough.", "r²SCAN puts the filled d bands of Au too high, so any transitions from them begin too low, in a true metal by some tenths of an eV.", "The lowest plasmon is taken as the first energy at which ε₁ rises through zero with an ε₂ under 2, or under 5 if that zero is sharp. The strongest peak of energy loss can lie far higher."], "structure": {"cell": {"a": 7.988, "c": 11.677}, "sites": [["Cs", "4e", 0, 0, 0.2361], ["Rb", "8h", 0.2362, 0.2362, 0], ["Au", "4d", 0, 0.5, 0.25], ["O", "2a", 0, 0, 0]], "relaxed_in": "r²SCAN", "starting_structure": "a calculated one from the Alexandria database"}, "values": {"unscreened_plasma_energy_of_free_electrons_eV": 2.22, "polarisation_of_plasmon_and_onset": "none, as they are those of the mean ε", "lowest_plasmon_eV": 1.81, "interband_onset_eV": null, "width_of_clear_window_above_plasmon_eV": 0.67, "reflectance_percent": {"450 nm": 8, "550 nm": 5, "633 nm": 1, "650 nm": 3}, "permittivity_at_633_nm": {"ε1": 0.88, "ε2": 0.24}, "dip_in_reflectance": {"wavelength_nm": 620, "reflectance_percent": 0}, "interband_ε2": {"0.5 eV": 10, "0.75 eV": 11, "1 eV": 4.4, "1.25 eV": 3.1, "1.5 eV": 1.7, "2 eV": 0.14, "3 eV": 0.89, "5 eV": 2.9}, "colour_CIELAB": {"L*": 26, "a*": -14, "b*": -17, "C*": 22}, "sunlight_absorbed_by_an_opaque_piece_percent": 67, "daylight_through_a_10_nm_film_percent": 95, "width_of_hyperbolic_range_eV": 0.0, "absorption_of_a_small_sphere_in_water_um2_per_um3": {"400 to 700 nm": 5.3, "700 to 1350 nm": 32}, "mean_interband_ε2_from_800_to_2500_nm": 6.0}, "ground_state": {"method": "r²SCAN", "program": "dft", "energy_above_hull_meV_per_atom": 65, "magnetic_order": "none"}, "notes_on_the_results": {"notes": ["With the transitions between bands, the lowest plasmon lies at 1.81 eV, where the mean ε₁ rises through zero and ε₂, with the free electrons' part, is 0.47. By axis, the lowest plasmons are: 1.79 eV across c and 1.84 eV along c.", "Up to 8 eV, the mean ε₂ of the transitions between bands has local peaks of 1.5 at 2.6 eV, 4.5 at 3.6 eV, 5.6 at 4.7 eV and 1.2 at 7.0 eV. It is already over 1 at 0.3 eV, the lowest energy that is looked at, so no onset is given. But it falls under 1 higher up. Counting only energies below 5 eV, it stays there longest from 1.63 eV, and that stretch ends at 2.47 eV. It stays under 1 from the plasmon up to 2.47 eV, which is a clear window of 0.67 eV.", "Between 0.5 and 5 eV, a small sphere of it in water absorbs with its most prominent peak at 1.49 eV, where its cross-section for each volume is 54 μm² per μm³ and ε is −3.0 + 1.8i for the polarisation that absorbs most. By 5 eV that cross-section has risen further, to 66. The sphere's plasmon needs ε₁ near −3.5 and a small ε₂.", "From 4.75 eV to 5.00 eV, ε₁ is negative for one polarisation and positive for another, and that is the widest of several such stretches. But to count as hyperbolic it has to be larger in size than ε₂ in both, and no such range is 0.05 eV wide. Within that stretch it comes nearest at 4.88 eV, where ε is −0.77 + 3.6i across c and 0.74 + 2.6i along c."]}, "run_times": {"this_property": ["r²SCAN single point with independent-particle optics (9 atoms, 200 k-points, 100-point k-mesh for the optics, 147 bands, k·p interpolation between the k-points): 36 s on 4 vCPUs (AMD EPYC)."]}}